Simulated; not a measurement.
{"formula": "KH3P2O6", "space_group": "P2_1/c", "property": "band gap", "method": {"name": "HSE06, without phonons or spin–orbit coupling, but for the values that name the coupling", "program": "dft"}, "notes": ["Coordinates of k are in the reciprocal axes of the conventional cell."], "structure": {"cell": {"a": 7.022, "b": 11.076, "c": 10.256, "beta": 130.17}, "sites": [["K", "4e", 0.0786, 0.2449, 0.0048], ["H", "4e", 0.0682, 0.5763, 0.3439], ["H", "4e", 0.3361, 0.5106, 0.1673], ["H", "4e", 0.3634, 0.7166, 0.8876], ["P", "4e", 0.31, 0.5284, 0.9416], ["P", "4e", 0.4765, 0.585, 0.5422], ["O", "4e", 0.138, 0.0767, 0.3473], ["O", "4e", 0.2, 0.5811, 0.4736], ["O", "4e", 0.2447, 0.6376, 0.8251], ["O", "4e", 0.3203, 0.5773, 0.0889], ["O", "4e", 0.3489, 0.0892, 0.7656], ["O", "4e", 0.4917, 0.3155, 0.544]], "relaxed_in": "r²SCAN", "starting_structure": "a measured one from the Crystallography Open Database"}, "values": {"band_gap_eV": 7.36, "gap_type": "indirect, but nearly direct", "valence_top_at": "zone-boundary point k = (0.5, 0, 0)", "conduction_bottom_at": "Γ", "least_direct_gap_eV": 7.38, "least_direct_gap_at": "Γ", "band_gap_with_spin_orbit_eV": 7.36}, "ground_state": {"method": "r²SCAN", "program": "dft", "energy_above_hull_meV_per_atom": 50, "band_gap_eV": 6.42, "magnetic_order": "none"}, "notes_on_the_results": {"notes": ["Spin–orbit coupling doesn't change the gap in r²SCAN on this structure, and so is taken not to change HSE06's."], "on_the_method": {"known_error": "In our tests on 19 crystals other than halides to which it gave over 6 eV, HSE06 missed the measured gap, mostly an edge of absorption, by 0.65 eV on average, and was usually too narrow."}}, "run_times": {"this_property": ["HSE06 single point with band energies (48 atoms, 12 k-points, bands at 6 k-points): 69 s on 32 vCPUs (AMD EPYC).", "r²SCAN+SOC single point with band energies (48 atoms, 18 k-points, with a search for the band edges over many further k-points): 42 s on 16 vCPUs (AMD EPYC).", "Together these used 48 vCPU-minutes.", "Of these, the runs added for a study of the band edges with spin–orbit coupling (methods run: r²SCAN+SOC) used 11 vCPU-minutes.", "A calculation may also rest on runs that weren't added for it."]}}